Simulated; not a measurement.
{"formula": "C16H10HgN4S4", "space_group": "C2", "property": "spin–orbit splittings at the band edges", "method": {"name": "r²SCAN with spin–orbit coupling", "program": "dft", "known_error": "In our tests on 11 semiconductors with no atom heavier than tellurium, r²SCAN's split-off energies were typically 5% under the measured ones (in Carrier and Wei, arXiv:cond-mat/0403409), while its gaps are usually too narrow, and its spin splittings have had only one test against measurement (Sakano et al., arXiv:1205.3005)."}, "notes": ["The bands, and so the gap, were made self-consistent with spin–orbit coupling, with no atom moved.", "Coordinates of k are in the reciprocal axes of the conventional cell.", "The remaining notes are on the crystal's structure and ground state.", "In a crystal of molecules, the gap in r²SCAN+rVV10 was typically 35 to 45% narrower than by G₀W₀ in our tests."], "structure": {"cell": {"a": 22.674, "b": 4.938, "c": 8.011, "beta": 108.87}, "sites": [["Hg", "2a", 0, -0.0099, 0], ["C", "4c", 0.0619, 0.2438, 0.3523], ["C", "4c", 0.1253, 0.5564, 0.3137], ["C", "4c", 0.1306, 0.701, 0.0228], ["C", "4c", 0.1512, 0.7297, 0.2066], ["C", "4c", 0.1528, 0.8728, 0.9196], ["C", "4c", 0.1955, 0.9282, 0.2852], ["C", "4c", 0.1958, 0.0733, -0.0017], ["C", "4c", 0.2176, 0.0987, 0.1812], ["N", "4c", 0.08, 0.3726, 0.2333], ["N", "4c", 0.1432, 0.5774, 0.4872], ["H", "4c", 0.0978, 0.541, 0.9627], ["H", "4c", 0.1369, 0.8498, 0.7774], ["H", "4c", 0.2119, 0.9492, 0.4276], ["H", "4c", 0.2132, 0.2077, 0.9177], ["H", "4c", 0.252, 0.2511, 0.2434], ["S", "4c", 0.0059, 0.9921, 0.3009], ["S", "4c", 0.1026, 0.3598, 0.5619]], "relaxed_in": "r²SCAN+rVV10", "starting_structure": "a measured one from the Crystallography Open Database"}, "values": {"r²SCAN_gap_without_the_coupling_eV": 2.7, "r²SCAN_gap_with_the_coupling_eV": 2.71, "valence_top_at": "near k = (0.97, 0.47, 0)", "conduction_bottom_at": "near k = (0.97, 0.47, 0)", "valence_spin_splitting_meV": 5, "valence_spin_splitting_coefficient_α_eV_Å": "under 0.05", "conduction_spin_splitting_meV": 1, "conduction_spin_splitting_coefficient_α_eV_Å": 0.13}, "ground_state": {"method": "r²SCAN+rVV10", "program": "dft", "energy_above_hull_meV_per_atom": 232, "magnetic_order": "none"}, "notes_on_the_results": {"notes": ["Without the coupling, neither edge is a threefold level that lies clear of the other bands, so no split-off energy is given.", "Spins at the valence edge: the band's two branches lie 4.7 meV apart. The edge lies 0.143 Å⁻¹ from the zone-boundary point k = (0.5, 0.5, 0), where time reversal makes them meet, and 3.2 meV higher than the band there. Near that point they have no splitting that is linear in k, or one with a coefficient under 0.05 eV Å. The fit gives about 0.043, which is too small to be resolved here.", "Spins at the conduction edge: the band's two branches lie within 1 meV of each other. Near the zone-boundary point k = (0.5, 0.5, 0) they part by 2αk, with a linear coefficient α of 0.13 eV Å along [0 0 1] and next to nothing across it. The spins keep mostly to one axis, along [1 0 0]. Their component along it makes up 99% of their squared length, with each direction of k weighted by its splitting squared. Rashba's pattern makes up 45% of the spins' squared length, with the same weights."]}, "run_times": {"this_property": ["r²SCAN single point (35 atoms, 30 k-points): 43 s on 4 vCPUs (Intel Xeon).", "r²SCAN single point (35 atoms, 96 k-points): 31 s on 16 vCPUs (Intel Xeon).", "r²SCAN single point with band energies, 3 runs (35 atoms, 30 k-points): from 18 s (bands at 15 k-points) to 31 s (bands at 75 k-points) on 16 vCPUs (Intel Xeon), summing to 71 s.", "r²SCAN+SOC single point with band energies (35 atoms, 30 k-points, with a search for the band edges over many further k-points): 3.0 min on 16 vCPUs (Intel Xeon).", "Together these used 77 vCPU-minutes."]}}